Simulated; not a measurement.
{"formula": "KOsP", "space_group": "P4/nmm", "property": "Mössbauer parameters", "of": {"nucleus": "189Os"}, "method": {"name": "r²SCAN+rVV10", "program": "dft", "known_error": "These runs use the DFT code's usual PAW data, as the ground state did."}, "notes": ["The parameters are for atoms at rest. Velocities are for the γ ray of 36.2 keV. The coupling is eQVzz, for the ground level's tabulated quadrupole moment Q of +860 mb (Stone, IAEA, INDC(NDS)-0833, 2021).", "The hyperfine field rests on the calculated magnetic order, leaves out its orbital and dipolar parts, which can be as large, and isn't given as a value. It has hardly been tested at this nucleus, and may be several times off.", "The isomer shift is against a source of ¹⁸⁹Ir, from the density at the nucleus by a straight line that is fitted to the measured shifts of 5 sites. So few sites, none of them in an alloy, make the known error itself unsure, and three of them are complex ions, which we calculated in salts of our own choice. We haven't compared this nucleus's calculated couplings with measured ones.", "Spin–orbit coupling is left out, which can move the gradients at and beside Os. In our tests it moved some heavy elements' by next to nothing, and Bi's in Bi₂Se₃ by over half.", "The gradients are those of the magnetic state, whose order, uneven filling of the orbitals or slight distortion can give a site a gradient or an asymmetry that the structure's symmetry forbids."], "caution": "The crystal's structure or ground state is in some doubt; see the notes after the results.", "structure": {"origin_choice": 2, "cell": {"a": 3.996, "c": 10.275}, "sites": [["K", "2c", 0.25, 0.25, 0.2834], ["Os", "2a", 0.75, 0.25, 0], ["P", "2c", 0.25, 0.25, 0.8821]], "relaxed_in": "r²SCAN+rVV10", "starting_structure": "a calculated one from the Open Quantum Materials Database"}, "values": {"sites": {"Os": {"isomer_shift_mm_per_s": 0.43, "quadrupole_coupling_mm_per_s": 17.69, "Vzz_1e21_V_per_m2": 24.8, "asymmetry": 0, "Vzz_axis": "along c", "contact_hyperfine_field_T": null}}}, "ground_state": {"method": "r²SCAN+rVV10", "program": "dft", "energy_above_hull_meV_per_atom": 1, "magnetic_order": "ferromagnetic", "kind_of_order_is_decided_in_this_method": false}, "notes_on_the_results": {"notes": ["At Os the calculation gives a contact hyperfine field of +8.1 T, counted as positive along the crystal's net spin moment.", "The remaining notes are on the crystal's structure and ground state.", "The magnetic order is undecided, since the lowest states are too close to rank with confidence. DFT often gives a metal weak moments that the real one lacks, so this one's may not be real."]}, "run_times": {"this_property": ["r²SCAN+rVV10 single point with electric field gradients (6 atoms, 2,420 k-points, spin-polarised): 6.8 min on 4 vCPUs (Intel Xeon).", "r²SCAN+rVV10 single point with electric field gradients on a coarser k-mesh as a check (6 atoms, 1,152 k-points, spin-polarised): 2.4 min on 4 vCPUs (Intel Xeon).", "Together these used 37 vCPU-minutes."]}}